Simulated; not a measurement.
{"formula": "LiNi4Al3", "space_group": "P4/mmm", "property": "relaxed structure and formation energy", "method": {"name": "r²SCAN", "program": "dft", "known_error": "On alloys and other crystals with few anions or none in our tests, it missed measured formation enthalpies by 0.05 eV per atom and volumes by 1.5% on average. Its competing phases and elements may have used any of our builds. Put on one zero, their energies agreed within 0.13 meV per atom in nine of ten, but about one magnetic run in fifty ended in another state."}, "notes": ["A learned potential took the relaxation's first steps, and DFT finished it. No distortion of lower symmetry was looked for, except any that an order of spins or orbitals brings, so the crystal may be unstable against one.", "The hull is built from a list of measured and predicted phases of these elements, in the same method. Most of those were relaxed by a learned potential and then loosely by DFT, which in a few left the potential's cell as it was.", "In our tests the cohesive energies of 22 transition metals missed by 0.4 eV per atom on average, and a compound carries its elements' errors in proportion.", "The states at the Fermi level are averaged over about 0.1 eV.", "A label such as Ni1 counts that element's sites, in the structure's order.", "The formation energy is relative to bcc Li, ferromagnetic fcc Ni and fcc Al.", "Our list of phases has no other structure of this formula, so none was compared."], "structure": {"cell": {"a": 2.842, "c": 11.395}, "sites": [["Li", "1a", 0, 0, 0], ["Ni", "2h", 0.5, 0.5, 0.1244], ["Ni", "2h", 0.5, 0.5, 0.3738], ["Al", "1b", 0, 0, 0.5], ["Al", "2g", 0, 0, 0.2446]], "relaxed_in": "r²SCAN", "before_relaxation": {"source": "a calculated one from the Alexandria database", "space_group": "P4/mmm", "cell": {"a": 2.902, "c": 11.28}, "sites": [["Li", "1a", 0, 0, 0], ["Ni", "2h", 0.5, 0.5, 0.1251], ["Ni", "2h", 0.5, 0.5, 0.3745], ["Al", "1b", 0, 0, 0.5], ["Al", "2g", 0, 0, 0.2454]]}}, "values": {"formation_energy_eV_per_atom": -0.494, "energy_above_hull_meV_per_atom": 39, "cohesive_energy_eV_per_atom": 4.36, "band_gap_eV": 0.0, "states_at_fermi_level_per_eV_per_atom": 0.4, "unenhanced_sommerfeld_coefficient_mJ_per_K2_per_mol_of_atoms": 0.95, "density_g_per_cm3": 5.82, "volume_Å3_per_atom": 11.51, "magnetic_order": "none", "dimensions_of_bonding": 3, "is_polar": false, "nearest_neighbours_Å": {"Ni–Al": 2.43, "Li–Ni": 2.46}, "neighbours": {"Li": "8 Ni at 2.46 Å, 2 Al at 2.79 Å and 4 Li at 2.84 Å", "Ni1": "4 Al at 2.43 Å, 4 Li at 2.46 Å and 6 Ni at 2.84 Å", "Ni2": "8 Al (4 at 2.47 and 4 at 2.49 Å) and 6 Ni (5 at 2.84 and 1 at 2.88 Å)", "Al1": "8 Ni at 2.47 Å and 6 Al (4 at 2.84 and 2 at 2.91 Å)", "Al2": "8 Ni (4 at 2.43 and 4 at 2.49 Å), 1 Li at 2.79 Å and 5 Al (4 at 2.84 and 1 at 2.91 Å)"}, "lowest_mixture_of_other_formulas": [{"formula": "Ni5Al3", "space_group": "Cmmm", "share_of_atoms": 0.5, "formation_energy_eV_per_atom": -0.559, "structure_is_from": "the Materials Project"}, {"formula": "NiAl", "space_group": "Pm-3m", "share_of_atoms": 0.375, "formation_energy_eV_per_atom": -0.676, "structure_is_from": "the Materials Project"}, {"formula": "Li", "share_of_atoms": 0.125}], "energy_above_that_mixture_meV_per_atom": 39}, "notes_on_the_results": {"notes": ["The relaxed crystal is itself among the listed phases, one from Alexandria.", "No lower state came from starting with parallel or opposed spins."]}, "run_times": {"relaxation_and_ground_state": ["The learned potential PET-OMat, first guess at the structure, which DFT may not use (8 atoms): 10 s on 4 vCPUs (AMD EPYC).", "r²SCAN single point, 12 runs: from 5 s (8 atoms, 324 k-points, light settings) to 15 s (16 atoms, 200 k-points, spin-polarised, light settings) on 4 vCPUs, summing to 1.9 min.", "r²SCAN relaxation (8 atoms, 392 k-points, 5 steps): 23 s on 4 vCPUs (Intel Xeon Platinum 8259CL).", "r²SCAN single point with band energies (8 atoms, 484 k-points, bands at 207 k-points): 50 s on 4 vCPUs (AMD EPYC 7R43).", "Together these used 13 vCPU-minutes."]}}